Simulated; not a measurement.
{"material": "amorphous Ga₄₈In₂₈Sn₂₄ oxide", "nominal_atomic_percent": {"Ga": 18.32, "In": 10.69, "O": 61.83, "Sn": 9.16}, "how_its_cells_were_made": "The learned potential PET-MAD-S 1.6 cooled 6 melts of about 99 atoms (starting temperature 3400 to 3900 K) at 74 to 85 K/ps, with its pressure corrected to DFT's, to 45% of their starting temperature, and then to 300 K in a few ps. VASP, in r²SCAN+rVV10 without spin, then relaxed each glass's atoms and volume at 0 K. Springs kept the hot anions from pairing. So fast a quench leaves more disorder than a real glass has, and the composition may really crystallise or unmix.", "cells": 6, "density": {"method": "The volume that VASP's r²SCAN+rVV10 gave after the learned potential's quench.", "known_error": "It was 4% from the measured density (root mean square) in 45 oxide glasses and dense films.", "g_per_cm3": 6.21}, "thermal_conductivity": {"method": "Calculated by the harmonic theory of Allen and Feldman, in r²SCAN+rVV10 without spin, by our plane-wave PAW DFT code. That relaxed each cell's atoms again at its volume, to 0.003 eV/Å, and found its force constants by perturbation theory, at 500 eV and Γ. They were interpolated to 4×4×4 wavevectors, with the long-ranged forces of the Born charges. A mode's diffusivity sums its couplings to the others by the heat flux, and we gave that sum's delta function a Gaussian's standard deviation of 1 to 1.1 meV, which is four spacings of the lower half of the modes. The modes have Bose–Einstein statistics, and the structure is frozen at every temperature. Anharmonicity, the long free paths of sound waves, any electrons' heat and a film's interfaces are left out.", "known_error": "It usually reads low, and it failed its check on films. For about 55 bulk oxide glasses at room temperature, it gave a median 0.8 of the measured value, and 0.65 to 1.1 for eight in ten. About a quarter of those were measured as diffusivities, which we multiplied by our own heat capacities. For 19 oxide and nitride films the median was 0.8 too, but that range was 0.5 to 1.6, and it predicted the changes between one laboratory's films no better than assuming none. In–Zn and In–Ga–Zn oxides read 0.45 to 0.75, and no oxide of Hf or Zr could be checked. Other temperatures are nearly unchecked, and the cold values can be much lower still, as Si₃N₄'s was at 100 K.", "numerical_tests": "In tests on three to fourteen oxide cells each, other k-points, a higher cutoff or HSE06 moved the value at 300 K by under 2%. Twice the atoms moved Al₂O₃'s by 2%, and SiO₂'s by −1 ± 8%. VASP's force constants, with our own sum, agreed within 3% in two cells.", "cautions": ["Some of these results are doubtful; see the notes after them."], "at_300_k_w_per_m_k": 0.84, "its_standard_error_over_the_cells": 0.008, "by_cell_at_300_k_w_per_m_k": {"1": 0.813, "2": 0.843, "3": 0.865, "4": 0.827, "5": 0.858, "6": 0.835}, "thermal_diffusivity_at_300_k_mm2_per_s": 0.328, "by_temperature_w_per_m_k": {"100 K": 0.46, "150 K": 0.611, "200 K": 0.715, "250 K": 0.789, "300 K": 0.84, "400 K": 0.904, "500 K": 0.938, "600 K": 0.959}, "notes_on_the_results": {"cautions": ["In cell 4, the Bragg reflections are near or over our limit for a glass, so there may be some crystalline order.", "In cell 3, some interpolated modes away from Γ are imaginary, and are left out.", "In cell 3, halving or doubling the Gaussian changes the value at 300 K by 14%.", "In cell 3, halving or doubling the Gaussian changes the value at 100 K by 25%."]}}, "minimum_thermal_conductivity": {"method": "Cahill and Pohl's formula, for comparison, with the speeds of sound from Voigt's averages of VASP's r²SCAN+rVV10 elastic constants. For those a learned potential proposed how the ions follow a strain.", "known_error": "For about 75 oxides and nitrides, the value at 300 K was a median 1.0 times the measured one, and 0.7 to 1.6 for eight in ten. Such cells' Young's moduli average about a fifth under the measured ones, so the speeds are probably a tenth low.", "longitudinal_and_transverse_speeds_km_per_s": [5.29, 2.67], "at_300_k_w_per_m_k": 0.98, "at_high_temperature_w_per_m_k": 1.1}, "thermodynamics": {"method": "Our harmonic sums over the same r²SCAN+rVV10 modes of our DFT code, at constant volume.", "known_error": "They weren't checked against measurements. They leave out anharmonicity, expansion, the glass transition and the configurational entropy.", "heat_capacity_j_per_g_k": {"100 K": 0.173, "150 K": 0.259, "200 K": 0.325, "250 K": 0.376, "300 K": 0.412, "400 K": 0.46, "500 K": 0.486, "600 K": 0.503}, "vibrational_entropy_at_300_k_j_per_k_and_mole_of_atoms": 20.0, "zero_point_energy_mev_per_atom": 67.8}, "vibrations": {"method": "Our sums over the same harmonic r²SCAN+rVV10 modes and Allen–Feldman diffusivities of our DFT code, with the cells pooled. A participation ratio is 1 where all atoms share a mode's energy equally.", "known_error": "They weren't checked against measurements. In four cells of various glasses, VASP's wavenumbers agreed within about 5 cm⁻¹ (root mean square). So small a cell describes the lowest band poorly, and overstates a localised mode's participation ratio.", "columns": ["per cent of the modes", "their mean diffusivity in mm²/s", "per cent of the conductivity at 300 K", "their mean participation ratio at Γ", "per cent of the infrared intensity at Γ, by the Born charges of every cell"], "by_wavenumber_per_cm": {"0 to 50": [1.4, 1.075, 6.0, 0.19, 0.2], "50 to 100": [7.3, 0.527, 15.3, 0.26, 1.0], "100 to 150": [10.4, 0.444, 18.1, 0.32, 2.1], "150 to 200": [9.8, 0.391, 14.6, 0.38, 3.7], "200 to 250": [9.1, 0.327, 10.9, 0.4, 6.3], "250 to 300": [8.0, 0.268, 7.5, 0.4, 8.2], "300 to 350": [6.8, 0.215, 4.8, 0.35, 6.6], "350 to 400": [5.7, 0.201, 3.5, 0.27, 7.9], "400 to 450": [5.8, 0.218, 3.6, 0.25, 11.5], "450 to 500": [5.7, 0.24, 3.7, 0.26, 15.2], "500 to 550": [5.9, 0.253, 3.6, 0.27, 12.7], "550 to 600": [5.7, 0.238, 3.0, 0.25, 7.7], "600 to 650": [5.7, 0.217, 2.5, 0.22, 6.6], "650 to 700": [4.9, 0.179, 1.6, 0.18, 4.5], "700 to 750": [4.1, 0.137, 0.9, 0.13, 3.5], "750 to 800": [3.0, 0.066, 0.3, 0.07, 1.9], "800 to 850": [0.3, 0.011, 0.0, 0.02, 0.2], "850 to 900": [0.2, 0.01, 0.0, 0.02, 0.2], "900 to 950": [0.1, 0.001, 0.0, 0.02, 0.0]}}, "dielectric_response": {"method": "Perturbation theory in r²SCAN+rVV10 by our DFT code, on a shifted 2×2×2 mesh, with the ions' part from the harmonic modes at Γ. One soft mode can dominate that part in a cell, so these are medians over every cell.", "known_error": "These weren't themselves checked against measurements. In 356 oxide cells both constants were a median 2% above those of a method in VASP, whose static constant erred by about 25% against measured oxides. That one was 1.6 to 1.8 times too high for five of nine films with much La or Zr, and only 0.4 to 0.6 of the four highest measured constants, those of Nb₂O₅, SrTa₂O₆, LaLuO₃ and a bismuth borate.", "electronic_dielectric_constant": 4.1, "static_dielectric_constant": 14.5, "mean_born_charges_e": {"Ga": 3.0, "In": 3.32, "O": -2.07, "Sn": 4.04}}, "run_times": ["r²SCAN+rVV10 relaxation, perturbation theory with a field and Allen–Feldman sums in our DFT code, 6 runs (97 to 102 atoms): 444 to 673 s each on 16 vCPUs (AMD EPYC)."]}